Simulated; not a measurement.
{"material": "amorphous SiO₂/largely crystalline HfO₂ with an oxide layer of 75% Zr and 25% Pb", "family": "dipole layers between amorphous silica and largely crystalline hafnia", "design": {"dopant": "Zr", "codopant": "Pb", "share": 25}, "added_cations_1e14_per_cm2": {"Pb": 1.81, "Zr": 5.44}, "method": "Learned potentials made this structure. NEP89 quenched the two films, and PET-MAD relaxed them, and then, with every mass set to 25 u, melted the middle of the stack at 5000 K, held it at 3200 K for 4.5 ps, cooled it to 1400 K in 9 ps and then to 100 K, and relaxed it. r²SCAN at 500 eV (PAW, Γ point, dipole correction) then relaxed it for up to 12 steps, towards 0.12 eV/Å. Atoms tagged 0 stayed where the potentials put them, and those tagged 2 moved as one body. The undoped stacks' and crystalline oxides' values were calculated beforehand in the DFT code, with the same PAW files. A threshold shift is the vacuum step of a blank, which is the same stack with a layer of HfO₂, less this stack's.", "check_against_measurements": "This method missed its check: for six elements, differences between mean shifts were 0.32 V off, where 0.25 was allowed and predicting no change gives 0.44. That supports a large change's direction, and not its size. The other quantities are unchecked. No measured shift was compared for Pb. No measured shift was compared for Zr.", "limits": "There is no silicon channel, gate metal or fixed charge, and the layer was put at the interface by hand. The potentials have no explicit long-range electrostatics. PET-MAD's energies favour large dipoles more than r²SCAN's do, so it probably exaggerates differences between layers. The slab's free faces can set its gap. The melt's height is fixed by an assumed volume for each oxide, which the added thickness mostly repeats.", "note": "This is one small glass. Its step scatters from glass to glass by 0.6 to 1.2 V, depending on the layer, so only the mean of many is a prediction. A state's shares are as the DFT code divides it among the atoms, and another division would give other shares.", "zero_of_the_shifts": "The blank only adds HfO₂ to HfO₂, which should shift nothing, yet its vacuum step lies 0.26 ± 0.05 V from that of the stack with no layer, for an unknown cause. So the zero of these shifts is unsure by about that much, and those from the blank were mostly more negative than the measured ones. This layer's mean shift is negative from the blank and positive from the stack with no layer, so the calculation doesn't show which way it moves a threshold.", "threshold_shift_of_all_cells_V": {"mean": -0.246, "standard_error": 0.059, "cells": 128, "mean_from_the_stack_with_no_layer": 0.019}, "r2SCAN": {"vacuum_step_hafnia_less_silica_eV": -0.5, "slab_gap_eV": 3.765, "highest_filled_state_shares": {"O": 0.95, "Si": 0.0, "Hf": 0.05, "Pb": 0.0, "Zr": 0.0}, "lowest_empty_state_shares": {"O": 0.41, "Si": 0.01, "Hf": 0.06, "Pb": 0.4, "Zr": 0.11}, "threshold_shift_V": -1.329, "largest_force_left_eV_per_angstrom": 0.094, "dopants": {"Pb": {"effective_coordination_number": 4.22, "oxygen_bond_angstrom": 2.44, "share_of_its_oxygens_on_Si": 0.33, "share_of_its_oxygens_on_Hf": 0.67}, "Zr": {"effective_coordination_number": 5.05, "oxygen_bond_angstrom": 2.064, "share_of_its_oxygens_on_Si": 0.32, "share_of_its_oxygens_on_Hf": 0.6}}, "Si_O_Si_bridges": 44, "oxygens_on_one_Si": 8, "O_O_bonds": 0}, "structure_from_the_learned_potentials": {"cell_angstrom": [10.5, 10.5, 29.0], "elements": "O O Si O O Si O O O O Si Si O Si O O Si Si Si O Si O O O Si Si O O O O Si Si O O O O Si O O O O O Si O Si Si O Si O O O O Si O O O O O O O O Si O Si Si Si O O Si O O O O O Hf O O O O O O Hf Hf Hf Hf O Hf Hf O O O O O O O Hf O Hf O O O O O O Hf O Hf Hf O O Hf O Hf O O O O O Hf Hf Hf O O Hf O O O Hf O O O Hf Hf O O Hf O O O O Hf Hf O O O O Pb Pb O O O Zr O Zr O O Zr Zr O O Zr Zr O O O O", "tags": "1001110011011110011100101001010001101000000101000011000101100111111101012112212121111221111122222121122112221122212211111111222211122122121122221111111111111111111111", "positions_angstrom": [[1.317, 7.222, 9.999], [4.109, 6.675, 7.237], [1.584, 4.051, 7.76], [8.964, 7.688, 14.448], [7.341, 5.152, 10.82], [1.159, 5.662, 10.439], [2.352, 7.379, 5.484], [8.678, 5.124, 7.378], [3.436, 1.635, 10.073], [8.795, 3.458, 9.467], [1.629, 8.667, 6.205], [7.798, 7.035, 13.545], [2.689, 0.328, 14.442], [1.612, 8.703, 9.4], [6.783, 9.874, 12.117], [1.655, 8.47, 7.831], [7.398, 9.168, 8.294], [2.783, 9.622, 13.352], [8.04, 9.106, 11.432], [3.641, 3.541, 12.047], [3.836, 0.393, 6.062], [2.869, 3.189, 7.292], [4.087, 5.65, 13.614], [0.127, 3.354, 7.596], [3.623, 5.183, 12.148], [7.943, 5.652, 6.014], [7.91, 9.407, 5.194], [0.529, 9.772, 9.962], [6.96, 10.434, 7.373], [1.5, 9.517, 12.376], [5.672, 6.67, 7.657], [6.789, 10.482, 5.752], [5.194, 10.15, 5.512], [3.027, 9.475, 9.628], [1.301, 7.919, 19.235], [5.534, 3.272, 6.419], [0.376, 10.288, 11.507], [0.074, 8.82, 5.717], [6.182, 8.06, 8.353], [6.534, 6.389, 6.326], [7.602, 4.289, 5.141], [2.514, 9.981, 5.81], [3.943, 3.288, 6.063], [5.306, 10.403, 10.014], [9.007, 8.393, 5.919], [5.371, 10.456, 11.662], [3.984, 0.674, 7.668], [2.973, 6.073, 6.231], [8.116, 2.613, 7.044], [3.692, 1.853, 5.308], [10.104, 5.291, 10.85], [1.666, 4.556, 9.34], [9.042, 3.619, 7.892], [3.614, 4.779, 5.409], [7.008, 1.477, 5.108], [4.737, 5.717, 11.048], [8.846, 6.849, 5.366], [2.106, 5.574, 11.756], [8.66, 3.336, 12.085], [8.65, 8.45, 7.518], [5.913, 5.393, 8.625], [3.904, 0.279, 9.254], [0.542, 1.364, 11.818], [8.764, 4.354, 10.818], [4.395, 2.526, 11.043], [5.866, 4.944, 10.164], [6.336, 7.62, 13.972], [5.461, 3.372, 10.158], [7.038, 2.917, 5.878], [7.904, 9.324, 9.822], [1.665, 5.462, 6.982], [5.272, 1.549, 12.016], [0.476, 6.024, 23.886], [8.03, 7.572, 11.994], [2.99, 4.192, 19.606], [8.116, 7.765, 21.877], [5.396, 0.77, 22.072], [1.071, 0.787, 19.651], [8.16, 2.514, 23.831], [2.206, 10.214, 17.707], [0.47, 2.524, 23.891], [6.013, 9.486, 17.6], [3.202, 7.755, 19.689], [0.298, 6.011, 18.575], [5.567, 6.038, 18.222], [0.469, 9.527, 23.892], [6.868, 4.265, 23.458], [8.062, 7.801, 19.744], [9.375, 9.523, 20.256], [6.834, 2.613, 19.51], [4.695, 7.934, 18.366], [6.852, 6.08, 19.872], [8.116, 4.263, 21.873], [8.16, 9.51, 23.837], [5.395, 4.27, 22.068], [1.618, 7.775, 23.463], [0.146, 0.772, 22.075], [3.093, 0.843, 19.537], [2.866, 7.781, 21.876], [3.96, 2.511, 20.282], [9.431, 0.767, 18.366], [8.116, 0.762, 21.879], [5.395, 7.773, 22.07], [9.298, 2.53, 20.247], [6.02, 2.73, 17.482], [0.143, 7.775, 22.076], [4.28, 2.521, 22.358], [6.866, 7.766, 23.461], [4.549, 4.176, 18.149], [7.016, 4.581, 17.769], [1.616, 0.775, 23.466], [8.165, 6.009, 23.832], [9.531, 2.519, 22.36], [2.329, 2.573, 18.252], [5.719, 2.518, 23.886], [2.912, 9.526, 23.836], [9.376, 9.852, 11.933], [2.307, 5.764, 18.164], [8.006, 4.322, 19.686], [0.329, 9.65, 18.577], [0.289, 2.511, 18.703], [10.185, 2.434, 16.705], [4.659, 0.6, 18.133], [7.947, 0.85, 19.733], [2.867, 4.273, 21.872], [2.917, 6.025, 23.827], [2.914, 2.528, 23.834], [9.533, 6.019, 22.359], [2.925, 8.216, 14.125], [9.562, 7.853, 18.37], [4.086, 5.962, 20.154], [9.529, 9.522, 22.363], [6.865, 0.765, 23.463], [6.912, 9.54, 19.509], [5.723, 6.019, 23.882], [4.284, 6.022, 22.354], [9.404, 6.045, 20.195], [0.145, 4.27, 22.074], [4.693, 9.364, 15.992], [9.497, 4.237, 18.257], [1.621, 4.272, 23.461], [4.279, 9.522, 22.361], [5.718, 9.518, 23.889], [2.866, 0.779, 21.879], [9.987, 6.053, 16.627], [9.059, 1.144, 14.345], [6.56, 3.657, 13.758], [3.097, 4.375, 16.263], [4.142, 9.744, 12.422], [7.814, 5.449, 13.981], [7.506, 2.914, 15.875], [4.594, 7.374, 14.762], [10.339, 3.835, 14.481], [8.756, 0.771, 16.296], [10.105, 9.617, 16.582], [3.806, 9.562, 20.267], [10.004, 2.364, 13.213], [8.854, 7.99, 16.38], [7.119, 7.531, 17.664], [7.531, 9.559, 16.164], [3.487, 0.463, 16.306], [9.227, 4.169, 16.096], [4.774, 6.093, 16.279], [0.996, 4.248, 19.647], [4.552, 2.292, 16.098], [7.081, 0.951, 17.628]]}, "structure_after_r2SCAN": {"cell_angstrom": [10.5, 10.5, 29.0], "elements": "O O Si O O Si O O O O Si Si O Si O O Si Si Si O Si O O O Si Si O O O O Si Si O O O O Si O O O O O Si O Si Si O Si O O O O Si O O O O O O O O Si O Si Si Si O O Si O O O O O Hf O O O O O O Hf Hf Hf Hf O Hf Hf O O O O O O O Hf O Hf O O O O O O Hf O Hf Hf O O Hf O Hf O O O O O Hf Hf Hf O O Hf O O O Hf O O O Hf Hf O O Hf O O O O Hf Hf O O O O Pb Pb O O O Zr O Zr O O Zr Zr O O Zr Zr O O O O", "tags": "1001110011011110011100101001010001101000000101000011000101100111111101012112212121111221111122222121122112221122212211111111222211122122121122221111111111111111111111", "positions_angstrom": [[1.433, 7.236, 10.008], [4.109, 6.675, 7.237], [1.584, 4.051, 7.76], [9.237, 7.906, 14.162], [7.35, 5.197, 10.829], [1.197, 5.685, 10.404], [2.352, 7.379, 5.484], [8.678, 5.124, 7.378], [3.499, 1.669, 10.091], [8.77, 3.482, 9.459], [1.629, 8.667, 6.205], [8.064, 7.13, 13.394], [2.904, 0.655, 14.175], [1.665, 8.717, 9.392], [6.882, 9.896, 12.082], [1.655, 8.47, 7.831], [7.398, 9.168, 8.294], [2.854, 9.779, 13.313], [8.16, 9.188, 11.367], [3.73, 3.583, 12.106], [3.836, 0.393, 6.062], [2.869, 3.189, 7.292], [4.093, 5.905, 13.506], [0.127, 3.354, 7.596], [3.646, 5.238, 12.121], [7.943, 5.652, 6.014], [7.91, 9.407, 5.194], [0.556, 9.763, 9.908], [6.96, 10.434, 7.373], [1.589, 9.678, 12.317], [5.672, 6.67, 7.657], [6.789, 10.482, 5.752], [5.194, 10.15, 5.512], [3.067, 9.501, 9.625], [1.731, 8.34, 18.896], [5.534, 3.272, 6.419], [0.454, 10.401, 11.41], [0.074, 8.82, 5.717], [6.182, 8.06, 8.353], [6.534, 6.389, 6.326], [7.602, 4.289, 5.141], [2.514, 9.981, 5.81], [3.943, 3.288, 6.063], [5.345, 10.413, 10.003], [9.007, 8.393, 5.919], [5.448, 10.433, 11.648], [3.984, 0.674, 7.668], [2.973, 6.073, 6.231], [8.116, 2.613, 7.044], [3.692, 1.853, 5.308], [10.122, 5.366, 10.743], [1.696, 4.556, 9.33], [9.042, 3.619, 7.892], [3.614, 4.779, 5.409], [7.008, 1.477, 5.108], [4.713, 5.738, 10.969], [8.846, 6.849, 5.366], [2.096, 5.505, 11.737], [8.799, 3.449, 12.061], [8.65, 8.45, 7.518], [5.913, 5.393, 8.625], [3.939, 0.31, 9.262], [0.692, 1.491, 11.504], [8.789, 4.428, 10.77], [4.451, 2.533, 11.1], [5.881, 4.952, 10.163], [6.573, 7.634, 13.77], [5.53, 3.371, 10.22], [7.038, 2.917, 5.878], [7.952, 9.419, 9.773], [1.665, 5.462, 6.982], [5.285, 1.508, 12.052], [0.913, 6.426, 23.516], [8.235, 7.621, 11.814], [3.415, 4.596, 19.265], [8.553, 8.167, 21.507], [5.833, 1.172, 21.702], [1.507, 1.191, 19.282], [8.597, 2.916, 23.461], [2.653, 10.596, 17.361], [0.908, 2.926, 23.521], [6.441, 9.852, 17.245], [3.631, 8.141, 19.321], [0.729, 6.418, 18.216], [5.993, 6.406, 17.881], [0.906, 9.929, 23.522], [7.305, 4.667, 23.089], [8.492, 8.184, 19.386], [9.803, 9.931, 19.886], [7.274, 3.006, 19.18], [5.134, 8.312, 18.001], [7.297, 6.453, 19.508], [8.553, 4.665, 21.503], [8.597, 9.912, 23.467], [5.832, 4.672, 21.699], [2.055, 8.177, 23.093], [0.582, 1.174, 21.705], [3.52, 1.233, 19.19], [3.303, 8.183, 21.506], [4.387, 2.905, 19.911], [9.868, 1.162, 18.016], [8.553, 1.164, 21.509], [5.832, 8.175, 21.701], [9.738, 2.934, 19.872], [6.411, 3.068, 17.19], [0.58, 8.177, 21.706], [4.717, 2.923, 21.988], [7.304, 8.168, 23.092], [4.978, 4.546, 17.821], [7.431, 4.937, 17.372], [2.053, 1.177, 23.096], [8.602, 6.411, 23.462], [9.968, 2.921, 21.99], [2.753, 2.973, 17.87], [6.156, 2.92, 23.516], [3.348, 9.928, 23.466], [9.458, 9.994, 11.865], [2.748, 6.205, 17.863], [8.45, 4.708, 19.324], [0.771, 10.046, 18.215], [0.712, 2.918, 18.323], [10.57, 2.849, 16.356], [5.087, 1.024, 17.748], [8.383, 1.22, 19.383], [3.304, 4.675, 21.503], [3.354, 6.427, 23.457], [3.351, 2.93, 23.464], [9.97, 6.421, 21.99], [2.931, 8.486, 14.267], [9.996, 8.245, 18.021], [4.54, 6.357, 19.788], [9.966, 9.924, 21.993], [7.302, 1.167, 23.093], [7.338, 9.907, 19.158], [6.16, 6.421, 23.513], [4.72, 6.424, 21.984], [9.848, 6.443, 19.835], [0.582, 4.672, 21.705], [5.098, 9.751, 15.628], [9.917, 4.66, 17.882], [2.058, 4.674, 23.091], [4.716, 9.924, 21.991], [6.155, 9.92, 23.519], [3.303, 1.181, 21.509], [10.433, 6.456, 16.271], [9.58, 1.422, 14.054], [6.845, 3.756, 13.644], [3.446, 4.69, 15.941], [4.277, 9.622, 12.43], [8.202, 5.574, 13.952], [7.929, 3.139, 15.569], [4.771, 7.693, 14.518], [10.767, 4.204, 14.167], [9.166, 1.193, 16.009], [10.542, 10.017, 16.237], [4.244, 9.956, 19.886], [10.441, 2.674, 12.957], [9.291, 8.402, 16.049], [7.552, 7.911, 17.314], [7.957, 9.957, 15.825], [3.899, 0.846, 15.954], [9.597, 4.63, 15.715], [5.089, 6.46, 15.99], [1.424, 4.644, 19.278], [5.005, 2.683, 15.704], [7.496, 1.301, 17.352]]}, "run_times": ["melt and quench of 2 cells with the learned potential PET-MAD, 64 runs (166 atoms): 2,293 to 5,320 s each on 4 vCPUs (AMD EPYC, Intel Xeon).", "r²SCAN relaxation, 128 runs (166 atoms): 128 to 1,080 s each on 16 vCPUs (AMD EPYC, Intel Xeon).", "HSE06 single point, 4 runs (166 atoms): 468 to 737 s each on 16 vCPUs (AMD EPYC, Intel Xeon)."]}